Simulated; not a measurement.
{"formula": "CdGa2S4", "space_group": "I-4", "property": "relaxed structure and formation energy", "method": {"name": "r²SCAN", "program": "dft", "known_error": "On compounds other than oxides and halides in our tests, it missed measured formation enthalpies by 0.06 eV per atom and volumes by 1.6% on average. Its competing phases and elements may have used any of our builds. Put on one zero, their energies agreed within 0.13 meV per atom in nine of ten, but about one magnetic run in fifty ended in another state."}, "notes": ["A learned potential took the relaxation's first steps, and DFT finished it. No distortion of lower symmetry was looked for, except any that an order of spins or orbitals brings, so the crystal may be unstable against one.", "The hull is built from a list of measured and predicted phases of these elements, in the same method. Most of those were relaxed by a learned potential and then loosely by DFT, which in a few left the potential's cell as it was.", "A label such as Ga1 counts that element's sites, in the structure's order.", "The formation energy is relative to hcp Cd, α-Ga and orthorhombic S₈.", "The gap in r²SCAN is typically 20 to 30% too narrow, by our tests."], "values": {"formation_energy_eV_per_atom": -0.846, "energy_above_hull_meV_per_atom": 0, "cohesive_energy_eV_per_atom": 3.5, "band_gap_eV": 2.73, "gap_is_direct": true, "least_direct_gap_eV": 2.73, "density_g_per_cm3": 3.95, "volume_Å3_per_atom": 22.84, "magnetic_order": "none", "dimensions_of_bonding": 3, "is_polar": false, "nearest_neighbours_Å": {"Ga–S": 2.28, "Cd–S": 2.54}, "neighbours": {"Cd": "4 S at 2.54 Å [CdS₄ tetrahedron, angles 107 to 114°]", "Ga1": "4 S at 2.29 Å [GaS₄ tetrahedron]", "Ga2": "4 S at 2.28 Å [GaS₄ tetrahedron, angles 105 to 118°]", "S": "2 Ga at 2.28 and 2.29 Å (112° apart) and 1 Cd at 2.54 Å"}, "shortest_distances_of_other_pairs_Å": {"Cd–Ga": 3.79, "Ga–Ga": 3.79}, "lowest_mixture_of_other_formulas": [{"formula": "CdGa6S10", "space_group": "C2", "share_of_atoms": 0.809, "formation_energy_eV_per_atom": -0.817, "structure_is_by_analogy": true}, {"formula": "CdS", "space_group": "P6_3mc", "share_of_atoms": 0.191, "formation_energy_eV_per_atom": -0.81, "structure_is_from": "the Materials Project"}], "energy_above_that_mixture_meV_per_atom": -30}, "measured": ["Measured at an unlisted temperature: a = 5.576 Å and c = 10.074 Å (Hahn et al., Zeitschrift für anorganische und allgemeine Chemie 279, 241, 1955; COD 1537372). The relaxed volume is 2.1% larger. In the measured cell, the relaxed fractional coordinates put every atom within 0.09 Å of its measured place.", "The measured band gap is 3.44 eV, the lowest of reported values up to 3.58 eV, at 300 K, taken here to be of the form with space group I-4 (quoted by Venger et al., 2002).", "The measured pressure of the first change of structure is 19 GPa, to a defect NaCl type, at room temperature, by x-ray diffraction, on a powder (Errandonea et al., arXiv:0809.4620, 2008).", "The measured highest Raman-active phonon that isn't an LO mode is 363 cm⁻¹, at room temperature, by Raman scattering, on a single crystal (Gallego-Parra et al., Journal of Applied Physics, 2019).", "A measured gap includes the effects of vibrations and of spin–orbit coupling, which usually narrow it, and an optical one is lower again by the exciton's binding. Where the gap is indirect, a value that isn't said to be direct or indirect may be the lowest direct gap.", "Measured: band gap 3.44 eV (single crystal, photoelectric measurements).", "Measured: band gap 3.44 eV.", "Measured: band gap 3.44 eV (298 K, direct; nature of gap disputed, absorption).", "Measured: density 3.97 g/cm³ (tetragonal chalcopyrite type, directly measured).", "Measured: density 4.03 g/cm³ (defect chalcopyrite).", "Measured: smallest direct gap 3.25 eV (thiogallate, 300 K, forbidden transition, optical).", "Measured: volume 22.37 Å³/atom (diffraction)."], "structure": {"cell": {"a": 5.6, "c": 10.198}, "sites": [["Cd", "2a", 0, 0, 0], ["Ga", "2b", 0, 0, 0.5], ["Ga", "2c", 0, 0.5, 0.25], ["S", "8g", 0.2332, 0.2271, 0.6354]], "relaxed_in": "r²SCAN", "before_relaxation": {"source": "a measured one from the Crystallography Open Database", "space_group": "I-4", "cell": {"a": 5.576, "c": 10.074}, "sites": [["Cd", "2a", 0, 0, 0], ["Ga", "2b", 0, 0, 0.5], ["Ga", "2c", 0, 0.5, 0.25], ["S", "8g", 0.23, 0.24, 0.64]]}}, "notes_on_the_results": {"notes": ["Through its 4 S, Cd shares corners with 8 Ga. Through its 4 S, each Ga shares corners with 4 Cd and 4 Ga (Ga–S–Ga 112°).", "Learned potentials relaxed some other structures of this formula and put them higher, and DFT didn't calculate them, so one may still be lower. The nearest are in space groups P-42m and Fd-3m, and are estimated to lie about 25 and 125 meV per atom higher.", "The relaxed crystal is itself among the listed phases, one from the Materials Project, and the Materials Project or the COD lists a sample in its space group.", "No moments survive from a start with parallel spins.", "The band gap is direct, at Γ."]}, "run_times": {"relaxation_and_ground_state": ["r²SCAN single point, 2 runs (7 atoms): 6 s (245 k-points) and 17 s (4×4×4 k-mesh, spin-polarised) on 4 vCPUs.", "r²SCAN relaxation (7 atoms, 4×4×4 k-mesh, 4 steps): 9 s on 4 vCPUs (Intel Xeon).", "r²SCAN single point with band energies, 2 runs (7 atoms, 4×4×4 k-mesh): 8 s (bands at 18 k-points) and 16 s (bands at 80 k-points) on 4 vCPUs (Intel Xeon).", "Together these used 3.7 vCPU-minutes."]}}